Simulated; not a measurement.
{"formula": "Sc4PtCu3", "space_group": "P4/mmm", "property": "relaxed structure and formation energy", "method": {"name": "r²SCAN", "program": "dft", "known_error": "On alloys and other crystals with few anions or none in our tests, it missed measured formation enthalpies by 0.05 eV per atom and volumes by 1.5% on average. Its competing phases and elements may have used any of our builds. Put on one zero, their energies agreed within 0.13 meV per atom in nine of ten, but about one magnetic run in fifty ended in another state."}, "notes": ["A learned potential took the relaxation's first steps, and DFT finished it. No distortion of lower symmetry was looked for, except any that an order of spins or orbitals brings, so the crystal may be unstable against one.", "The values with spin–orbit coupling rest on a further run, with no atom moved. All the others leave it out.", "The hull is built from a list of measured and predicted phases of these elements, in the same method. Most of those were relaxed by a learned potential and then loosely by DFT, which in a few left the potential's cell as it was.", "In our tests the cohesive energies of 22 transition metals missed by 0.4 eV per atom on average, and a compound carries its elements' errors in proportion.", "The states at the Fermi level are averaged over about 0.1 eV.", "A label such as Cu1 counts that element's sites, in the structure's order.", "The formation energy is relative to hcp Sc (ferromagnetic in r²SCAN, unlike the real metal; the moments lower that metal by about 40 meV per Sc atom), fcc Pt and fcc Cu."], "structure": {"cell": {"a": 4.596, "c": 6.487}, "sites": [["Sc", "4i", 0, 0.5, 0.2511], ["Pt", "1a", 0, 0, 0], ["Cu", "1b", 0, 0, 0.5], ["Cu", "1c", 0.5, 0.5, 0], ["Cu", "1d", 0.5, 0.5, 0.5]], "relaxed_in": "r²SCAN", "before_relaxation": {"source": "a calculated one from the Alexandria database", "space_group": "P4/mmm", "cell": {"a": 4.619, "c": 6.555}, "sites": [["Sc", "4i", 0, 0.5, 0.2512], ["Pt", "1a", 0, 0, 0], ["Cu", "1b", 0, 0, 0.5], ["Cu", "1c", 0.5, 0.5, 0], ["Cu", "1d", 0.5, 0.5, 0.5]]}}, "values": {"formation_energy_eV_per_atom": -0.553, "energy_above_hull_meV_per_atom": 7, "cohesive_energy_eV_per_atom": 4.74, "band_gap_eV": 0.0, "states_at_fermi_level_per_eV_per_atom": 0.66, "unenhanced_sommerfeld_coefficient_mJ_per_K2_per_mol_of_atoms": 1.55, "density_g_per_cm3": 6.85, "volume_Å3_per_atom": 17.13, "magnetic_order": "none", "formation_energy_with_spin_orbit_eV_per_atom": -0.551, "band_gap_with_spin_orbit_eV": 0.0, "states_at_fermi_level_with_spin_orbit_per_eV_per_atom": 0.64, "dimensions_of_bonding": 3, "is_polar": false, "nearest_neighbours_Å": {"Sc–Cu": 2.81, "Sc–Pt": 2.82}, "neighbours": {"Sc": "6 Cu (4 at 2.81 and 2 at 2.82 Å), 2 Pt at 2.82 Å and 6 Sc (1 at 3.23, 4 at 3.25 and 1 at 3.26 Å)", "Pt": "8 Sc at 2.82 Å and 6 Cu (2 at 3.24 and 4 at 3.25 Å)", "Cu1": "8 Sc at 2.81 Å, 2 Pt at 3.24 Å and 4 Cu at 3.25 Å", "Cu2": "8 Sc at 2.82 Å, 2 Cu at 3.24 Å and 4 Pt at 3.25 Å", "Cu3": "8 Sc at 2.81 Å and 6 Cu (2 at 3.24 and 4 at 3.25 Å)"}, "lowest_mixture_of_other_formulas": [{"formula": "Sc3PtCu2", "space_group": "P-3m1", "share_of_atoms": 0.5, "formation_energy_eV_per_atom": -0.653, "structure_is_from": "Alexandria"}, {"formula": "Sc6PtCu5", "space_group": "Cmmm", "share_of_atoms": 0.5, "formation_energy_eV_per_atom": -0.463, "structure_is_from": "Alexandria"}], "energy_above_that_mixture_meV_per_atom": 5}, "notes_on_the_results": {"notes": ["The crystal lies 7 meV per atom above another structure of this formula, one built by analogy with a form of Sc₄Ni₃Pt, in space group R-3m. That structure has a formation energy of −0.560 eV per atom and 17.1 Å³ per atom, and is listed with 8 atoms in its primitive cell. On its own mesh of k-points, that structure's gap is zero in r²SCAN.", "The relaxed crystal is itself among the listed phases, one from Alexandria.", "No lower state came from starting with parallel or opposed spins."]}, "run_times": {"relaxation_and_ground_state": ["The learned potential PET-MAD, first guess at the structure, which DFT may not use (8 atoms): 9 s on 4 vCPUs (AMD EPYC).", "r²SCAN single point, 11 runs: from 9 s (8 atoms, 64 k-points, spin-polarised) to 37 s (16 atoms, 128 k-points, spin-polarised, light settings) on 4 vCPUs (AMD EPYC), summing to 3.3 min.", "r²SCAN relaxation (8 atoms, 256 k-points, 5 steps): 17 s on 4 vCPUs (AMD EPYC).", "r²SCAN single point with band energies (8 atoms, 360 k-points, bands at 157 k-points): 16 s on 4 vCPUs (AMD EPYC).", "r²SCAN single point with density of states (8 atoms, 245 k-points, 1,960-point k-mesh for the density of states): 20 s on 4 vCPUs (AMD EPYC).", "r²SCAN+SOC single point with density of states (8 atoms, 245 k-points, 1,960-point k-mesh for the density of states): 19 s on 16 vCPUs (AMD EPYC).", "Together these used 22 vCPU-minutes."]}}